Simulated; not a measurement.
{"formula": "Sr3Cu2O4Cl2", "space_group": "I4/mmm", "property": "magnetic ordering temperature, exchange couplings and magnons", "method": {"name": "r²SCAN linear response, with a classical Monte Carlo", "program": "The DFT code and UppASD 6.0.2"}, "notes": ["The spins are turned slightly, with all the electrons free to relax, and the energy is mapped on E = −Σ J e·e over pairs of unit vectors, so a positive J favours parallel spins.", "The response leaves out the U with which the crystal was relaxed.", "The Curie–Weiss temperature is much rougher than an ordering temperature, and can have the wrong sign where couplings compete.", "A coupling's neighbours are the number of such pairs that an atom of its first site has, on average.", "With the same couplings, quantum spins S would have mean-field and Curie–Weiss temperatures (S + 1)/S times as large as these classical ones.", "The remaining notes are on the crystal's structure and ground state.", "In our tests on ten oxides and oxychlorides of divalent Cu, the gap in r²SCAN with a U missed measured ones by 0.4 eV on average, and was from 1.0 too narrow to 0.4 too wide.", "r²SCAN+U can choose the wrong magnetic order, or give one to a crystal that really has none."], "caution": "Some of these results are doubtful; see the notes after them.", "values": {"neel_temperature_K": 222, "mean_field_temperature_K": 400, "curie_weiss_temperature_K": -324, "model_keeps_the_order": true, "magnon_bandwidth_meV": 493, "fastest_magnon_speed_km_per_s": 150, "mean_spins_with_what_they_induce_μB": {"Cu": 0.61}, "chief_couplings": [{"pair": "Cu–Cu", "distance_Å": 3.38, "neighbours": 1, "spins": "opposed", "J_meV": -1.1}, {"pair": "Cu–Cu", "distance_Å": 3.95, "neighbours": 4, "spins": "opposed", "J_meV": -20.3}, {"pair": "Cu–Cu", "distance_Å": 5.59, "neighbours": 4, "spins": "parallel", "J_meV": 7.1}, {"pair": "Cu–Cu", "distance_Å": 7.9, "neighbours": 4, "spins": "parallel", "J_meV": -5.7}, {"pair": "Cu–Cu", "distance_Å": 8.83, "neighbours": 8, "spins": "opposed", "J_meV": -1.6}, {"pair": "Cu–Cu", "distance_Å": 11.17, "neighbours": 4, "spins": "parallel", "J_meV": 1.9}]}, "structure": {"cell": {"a": 3.95, "c": 22.615}, "sites": [["Sr", "2a", 0, 0, 0], ["Sr", "4e", 0, 0, 0.1499], ["Cu", "4e", 0, 0, 0.4252], ["O", "8g", 0, 0.5, 0.0761], ["Cl", "4e", 0, 0, 0.2977]], "relaxed_in": "r²SCAN+U (U = 3 eV on Cu)", "starting_structure": "a calculated one, made by putting other elements into a structure from the Materials Project or the Crystallography Open Database and relaxing it with the learned potential PET-OMat"}, "ground_state": {"method": "r²SCAN+U", "program": "dft", "energy_above_hull_meV_per_atom": 0, "magnetic_order": "antiferromagnetic"}, "notes_on_the_results": {"notes": ["In this calculation it is an insulator.", "All of one atom's couplings add up to: Cu +103 meV. In such a sum each counts as positive where it favours this order. The model fades them out between 7 and 14 Å, and each sum is of the faded ones, though the chief couplings are given whole. In the model, parallel spins lie 94 meV per spin above this order, with the structure held.", "In the model this order is stable against every small turn, so no spiral, canting or other order lies lower.", "In one direction its order has next to no stiffness, since its layers or chains are hardly coupled or since couplings cancel, and a lone layer or chain of such spins never quite orders. So the Monte Carlo's figure is only an estimate: the temperature at which the order spreads across the finite sample that was simulated, or across one of its layers. Whether and where the real crystal orders would depend on its anisotropy and on quantum fluctuations, which are left out.", "The magnons are from linear spin-wave theory without anisotropy. The long waves' speed in the slowest direction couldn't be settled.", "The response is on a k-mesh of 100 points, with a smearing of 0.05 eV.", "On Cu, r²SCAN's magnons are probably too high, as Sr₂CuO₂Cl₂'s are by nearly half."]}, "run_times": {"this_property": ["r²SCAN single point (22 atoms, 48 k-points, spin-polarised, light settings): 26 s on 4 vCPUs (AMD EPYC).", "r²SCAN single point with exchange couplings (22 atoms, 100 k-points, spin-polarised): 12 min on 16 vCPUs (Intel Xeon).", "UppASD, classical Heisenberg Monte Carlo temperature scan with the model's ground state and spin waves (4 spins and 258 couplings per cell, supercells of some thousands of spins): 3.0 min on 2 vCPUs (AMD EPYC).", "Together these used 3.4 vCPU-hours."]}}